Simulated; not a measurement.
{"formula": "BaAg2(CO3)2", "space_group": "P-3", "property": "electric field gradients and quadrupole couplings", "method": {"name": "r²SCAN+rVV10", "program": "dft", "known_error": "In our tests on 74 crystals, 83 quadrupole couplings of various elements lay typically 10% from the measured ones, and within 25% four times in five, though small ones can be far off."}, "notes": ["The gradients are for atoms at rest. Vzz is the tensor's principal value of largest size. A coupling is the size of eQVzz/h, for the isotope's tabulated quadrupole moment Q (Stone, IAEA, INDC(NDS)-0833, 2021).", "The remaining notes are on the crystal's structure and ground state.", "r²SCAN+rVV10 puts Cu's and Ag's filled d levels too high, so such a compound's gap is typically 0.8 to 1.5 eV too narrow, and can close."], "values": {"sites": {"Ag": {"Vzz_1e21_V_per_m2": 17.2, "asymmetry": 0.0}, "Ba": {"Vzz_1e21_V_per_m2": -5.3, "asymmetry": 0.0, "isotope": "137Ba", "quadrupole_coupling_size_MHz": 30.3, "highest_NQR_line_MHz": 15.1}, "C": {"Vzz_1e21_V_per_m2": 2.93, "asymmetry": 0.0}, "O": {"Vzz_1e21_V_per_m2": 12.2, "asymmetry": 0.71, "Vzz_axis": "at right angles to c (towards a neighbouring C)", "isotope": "17O", "quadrupole_coupling_size_MHz": 7.57, "highest_NQR_line_MHz": 2.1}}}, "structure": {"cell": {"a": 5.559, "c": 6.161}, "sites": [["Ag", "2d", "1/3", "2/3", 0.2919], ["Ba", "1a", 0, 0, 0], ["C", "2d", "1/3", "2/3", 0.7444], ["O", "6g", 0.1117, 0.4261, 0.7451]], "relaxed_in": "r²SCAN+rVV10", "starting_structure": "a calculated one from the Alexandria database"}, "ground_state": {"method": "r²SCAN+rVV10", "program": "dft", "energy_above_hull_meV_per_atom": 121, "magnetic_order": "none"}, "notes_on_the_results": {"notes": ["By Löwdin's projections, O's p orbital along the axis of Vzz holds 1.43 electrons, and the two across it 1.73 each on average. These counts move charge from anions to cations, so they compare only between sites with like neighbours, and to about 0.03 electron. In our tests such counts followed large changes of a gradient, but not always those of about 10%."]}, "run_times": {"this_property": ["r²SCAN+rVV10 single point with electric field gradients (11 atoms, 294 k-points): 16 s on 4 vCPUs (AMD EPYC).", "r²SCAN+rVV10 single point (11 atoms, 294 k-points): 22 s on 4 vCPUs (AMD EPYC).", "Together these used 2.5 vCPU-minutes."]}}